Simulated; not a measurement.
{"formula": "CdS2", "space_group": "Pa-3", "property": "point defect", "of": {"defect": "F on S's site"}, "method": {"name": "HSE06 supercell at one k-point, with the atoms held where r²SCAN left them after a search in PBEsol, and corrected for its size", "program": "VASP 6.6.1, with our DFT code for the band gap and the permittivities, and pydefect 0.10.1 for the correction"}, "notes": ["Charges from +1 to −1 were calculated, in a supercell of 48 atoms whose images lie 11.0 Å apart. There, at one mean-value k-point, away from Γ, VASP relaxed nine defect structures with PBEsol, and then, with r²SCAN, the best at each charge that the defect held. A relaxation stops, often at its first step in the second functional, once it is predicted to gain under 4 meV more in the first or 8 meV in the second, and that gain is counted. One that runs out of steps may have up to 50 meV left. The size correction (after Kumagai and Oba) uses a static permittivity of 13.0.", "Only the nearest neighbours are listed, so longer bonds may be left out.", "The remaining notes are on the crystal's structure and ground state.", "The gap in r²SCAN is typically 20 to 30% too narrow, by our tests."], "caution": "Some of these results are doubtful; see the notes after them.", "structure": {"cell": {"a": 6.346}, "sites": [["Cd", "4a", 0, 0, 0], ["S", "8c", 0.4054, 0.4054, 0.4054]], "relaxed_in": "r²SCAN", "starting_structure": "a calculated one from the Materials Project"}, "values": {"host_band_gap_eV": 2.2, "stable_charges": null, "transition_levels": [{"charges": "0/-1", "above_valence_band_eV": null, "below_conduction_band_eV": null}]}, "ground_state": {"method": "r²SCAN", "program": "our DFT code", "energy_above_hull_meV_per_atom": 51, "magnetic_order": "none"}, "notes_on_the_results": {"notes": ["VASP then ran HSE06 on two of the defect's structures and on the perfect cell, with the atoms held. Those are the states that were stable in r²SCAN or might become so, and the hybrid hasn't tested any other charge. The valence-band top is the perfect cell's highest level, moved by r²SCAN's step from its k-point to the true top, and the gap of 2.2 eV is HSE06's by our DFT code.", "As the Fermi level rises through the gap, the defect's charge seems to go from 0 to −1. (0/−1) isn't settled, and came out shallow: no deeper state of its hole was found, and a hydrogen-like model with a calculated band mass of 0.75 free-electron masses binds it by roughly 0.061 eV. No positive state was found to be stable in the gap.", "Counting from the valence-band top, the study from r²SCAN's energies, in the same gap, has (0/−1) shallow, about 0.061 eV from the valence-band top by a hydrogen-like model. Not all of that study's levels are settled.", "At a charge of −1, it has 3 Cd at 2.38 Å, where S had 1 S at 2.08 Å (of which 1 S is now 2.94 Å away), and lies 0.9 Å off the site.", "In HSE06 some of the charge is in a band at a charge of 0, so that state is left out.", "These further numbers aren't settled. A state at a charge of 0 isn't counted, since some of the charge is in a band. If it is counted, then by HSE06's own states, at 0 and −1, (0/−1) lies 0.15 eV above the valence-band top. The energy of so spread a hole depends on the cell. At its one k-point, the perfect crystal's highest filled level lies 0.04 eV below the valence-band top, and the hole gains up to 0.13 eV by exchange with itself.", "The study in r²SCAN has this doubt. By a count of its electrons it could be a donor, but no run at a positive charge gave a state that is counted. r²SCAN's valence band lies above HSE06's, and may cover a donor level. So any level near that band may be wrong, and a positive charge may be stable."], "on_the_method": {"known_error": "Twenty donors' levels were 0.13 eV from measured ones on average, but the eight deeper than 0.1 eV were 0.3 off and the worst 1.2."}}, "run_times": {"this_property": ["Our DFT code, r²SCAN single point (12 atoms, 54 k-points): 6 s on 4 vCPUs (Intel Xeon).", "Our DFT code, HSE06 single point with band energies (12 atoms, 54 k-points, bands at 2 k-points): 40 s on 16 vCPUs (AMD EPYC).", "Our DFT code, r²SCAN single point with band energies (12 atoms, 5×5×5 k-mesh, bands at 4 k-points): 6 s on 4 vCPUs (AMD EPYC).", "Our DFT code, r²SCAN DFPT Γ-point phonons, permittivity and Born charges with their ground state (12 atoms, 54 k-points, further k-points of its own for the field's response): 17 s on 16 vCPUs (AMD EPYC).", "pydefect, finite-size charge corrections, 9 runs: 2 to 3 s each on 4 vCPUs (AMD EPYC), summing to 25 s.", "Its runs, timed or not, include those on the perfect crystal, and the semilocal search for the defect's structures."]}}